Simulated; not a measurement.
{"series": "Responses to fields and strains: Hf0.25Zr0.75O2 with 2n Sc on cation sites and n anion vacancies, in a cell of 32 formula units, stress-free", "what_changes": "the number n", "about": "These values are gathered from the members' own records, and the series may have further members that aren't given here. A pair of members is compared in the methods that have both. The methods disagree on it if two put it in opposite orders, each by more than any stated margin, and it's otherwise too close to tell if one is within that margin. Signs are counted likewise. A percentage is null where the mean size is within the margin. Agreement between methods doesn't show that they're right.", "quantities": [{"quantity": "the polar phase's mean static permittivity", "methods_and_checks": ["DFT, for one domain at 0 K, from structures that the learned potential PET-MAD proposed. Each functional has its own relaxations. Against measurements, the static permittivity of stress-free cells in r²SCAN+rVV10 had errors of −31 to +145% (8 values) in HfO2 and its alloys and −11 to +27% (6 values) in ZrO2 and its alloys."], "members": [{"member": "n = 0 (Zr24Hf8O64)", "r²SCAN+rVV10": 23.9, "r²SCAN": 24.7, "PBEsol": 25.3, "LDA": 23.6, "HSE06": 23.7}, {"member": "n = 1 (Zr23Hf7Sc2O63)", "r²SCAN+rVV10": 23.8, "r²SCAN": 24.6, "PBEsol": 25.2, "LDA": 23.6, "HSE06": 23.6}, {"member": "n = 2 (Zr21Hf7Sc4O62)", "note": "In LDA and HSE06 the polar cell lies 25 to 34% of the way from the pure phase to the tetragonal phase, so its piezoelectric constants can be far from an undistorted one's.", "r²SCAN+rVV10": 30.6, "r²SCAN": 28.9, "PBEsol": 31.5, "LDA": 31.7, "HSE06": 27.3}], "agreement": {"margin": 0.3, "all methods": {"on_each_member's_sign": {"agree": 3, "disagree": 0}, "on_each_pair's_order": {"agree": 2, "disagree": 0, "too_close_to_tell": 1}}, "r²SCAN against r²SCAN+rVV10": {"on_each_member's_sign": {"agree": 3, "disagree": 0}, "on_each_pair's_order": {"agree": 2, "disagree": 0, "too_close_to_tell": 1}, "mean_difference": -0.0333, "mean_absolute_difference_as_percent_of_the_mean_size": 4.2, "mean_absolute_difference_in_changes_between_members_as_percent_of_their_mean_size": 36.8}, "PBEsol against r²SCAN+rVV10": {"on_each_member's_sign": {"agree": 3, "disagree": 0}, "on_each_pair's_order": {"agree": 2, "disagree": 0, "too_close_to_tell": 1}, "mean_difference": 1.23, "mean_absolute_difference_as_percent_of_the_mean_size": 4.7, "mean_absolute_difference_in_changes_between_members_as_percent_of_their_mean_size": 7.4}, "LDA against r²SCAN+rVV10": {"on_each_member's_sign": {"agree": 3, "disagree": 0}, "on_each_pair's_order": {"agree": 2, "disagree": 0, "too_close_to_tell": 1}, "mean_difference": 0.2, "mean_absolute_difference_as_percent_of_the_mean_size": 2.0, "mean_absolute_difference_in_changes_between_members_as_percent_of_their_mean_size": 20.6}, "HSE06 against r²SCAN+rVV10": {"on_each_member's_sign": {"agree": 3, "disagree": 0}, "on_each_pair's_order": {"agree": 2, "disagree": 0, "too_close_to_tell": 1}, "mean_difference": -1.23, "mean_absolute_difference_as_percent_of_the_mean_size": 4.7, "mean_absolute_difference_in_changes_between_members_as_percent_of_their_mean_size": 45.6}}}, {"quantity": "the polar phase's e33, in C/m²", "methods_and_checks": ["DFT, for one domain at 0 K, from structures that the learned potential PET-MAD proposed. Each functional has its own relaxations. Signs are for an axis along the polarisation, as counted from the fluorite structure. This quantity wasn't checked against measurements in HfO2 or ZrO2."], "members": [{"member": "n = 0 (Zr24Hf8O64)", "r²SCAN+rVV10": -1.59, "r²SCAN": -1.43, "PBEsol": -1.5, "LDA": -1.69, "HSE06": -1.38}, {"member": "n = 1 (Zr23Hf7Sc2O63)", "r²SCAN+rVV10": -1.38, "r²SCAN": -1.22, "PBEsol": -1.31, "LDA": -1.5, "HSE06": -1.17}, {"member": "n = 2 (Zr21Hf7Sc4O62)", "note": "In LDA and HSE06 the polar cell lies 25 to 34% of the way from the pure phase to the tetragonal phase, so its piezoelectric constants can be far from an undistorted one's.", "r²SCAN": -0.43, "PBEsol": -0.27, "LDA": 0.01, "HSE06": -0.37}]}, {"quantity": "the polar phase's d33 with its plane clamped, in pm/V", "methods_and_checks": ["DFT, for one domain at 0 K, from structures that the learned potential PET-MAD proposed. Each functional has its own relaxations. Signs are for an axis along the polarisation, as counted from the fluorite structure. This quantity wasn't checked against measurements in HfO2 or ZrO2."], "members": [{"member": "n = 0 (Zr24Hf8O64)", "r²SCAN+rVV10": -4.15, "r²SCAN": -3.69, "PBEsol": -4.05, "LDA": -4.45, "HSE06": -3.43}, {"member": "n = 1 (Zr23Hf7Sc2O63)", "r²SCAN+rVV10": -3.58, "r²SCAN": -3.16, "PBEsol": -3.53, "LDA": -3.91, "HSE06": -2.93}, {"member": "n = 2 (Zr21Hf7Sc4O62)", "note": "In LDA and HSE06 the polar cell lies 25 to 34% of the way from the pure phase to the tetragonal phase, so its piezoelectric constants can be far from an undistorted one's.", "r²SCAN": -0.98, "PBEsol": -0.45, "LDA": 0.08, "HSE06": -0.83}]}, {"quantity": "the tetragonal phase's mean static permittivity", "methods_and_checks": ["DFT, for one domain at 0 K, from structures that the learned potential PET-MAD proposed. Each functional has its own relaxations. Against measurements, the static permittivity of stress-free cells in r²SCAN+rVV10 had errors of −31 to +145% (8 values) in HfO2 and its alloys and −11 to +27% (6 values) in ZrO2 and its alloys."], "members": [{"member": "n = 0 (Zr24Hf8O64)", "r²SCAN+rVV10": 53.5, "r²SCAN": 65.2, "PBEsol": 56.6, "LDA": 42.8, "HSE06": 56.9}, {"member": "n = 1 (Zr23Hf7Sc2O63)", "r²SCAN+rVV10": 45.6, "r²SCAN": 54.9, "PBEsol": 49.3, "LDA": 38.5, "HSE06": 50.1}, {"member": "n = 2 (Zr21Hf7Sc4O62)", "r²SCAN+rVV10": 38.9, "r²SCAN": 43.1, "PBEsol": 41.7, "LDA": 34.9, "HSE06": 39.6}], "agreement": {"margin": 0.4, "all methods": {"on_each_member's_sign": {"agree": 3, "disagree": 0}, "on_each_pair's_order": {"agree": 3, "disagree": 0}}, "r²SCAN against r²SCAN+rVV10": {"on_each_member's_sign": {"agree": 3, "disagree": 0}, "on_each_pair's_order": {"agree": 3, "disagree": 0}, "mean_difference": 8.4, "mean_absolute_difference_as_percent_of_the_mean_size": 18.3, "mean_absolute_difference_in_changes_between_members_as_percent_of_their_mean_size": 51.4}, "PBEsol against r²SCAN+rVV10": {"on_each_member's_sign": {"agree": 3, "disagree": 0}, "on_each_pair's_order": {"agree": 3, "disagree": 0}, "mean_difference": 3.2, "mean_absolute_difference_as_percent_of_the_mean_size": 7.0, "mean_absolute_difference_in_changes_between_members_as_percent_of_their_mean_size": 6.2}, "LDA against r²SCAN+rVV10": {"on_each_member's_sign": {"agree": 3, "disagree": 0}, "on_each_pair's_order": {"agree": 3, "disagree": 0}, "mean_difference": -7.27, "mean_absolute_difference_as_percent_of_the_mean_size": 15.8, "mean_absolute_difference_in_changes_between_members_as_percent_of_their_mean_size": 45.9}, "HSE06 against r²SCAN+rVV10": {"on_each_member's_sign": {"agree": 3, "disagree": 0}, "on_each_pair's_order": {"agree": 3, "disagree": 0}, "mean_difference": 2.87, "mean_absolute_difference_as_percent_of_the_mean_size": 6.2, "mean_absolute_difference_in_changes_between_members_as_percent_of_their_mean_size": 26.0}}}, {"quantity": "the monoclinic phase's mean static permittivity", "methods_and_checks": ["DFT, for one domain at 0 K, from structures that the learned potential PET-MAD proposed. Each functional has its own relaxations. Against measurements, the static permittivity of stress-free cells in r²SCAN+rVV10 had errors of −31 to +145% (8 values) in HfO2 and its alloys and −11 to +27% (6 values) in ZrO2 and its alloys."], "members": [{"member": "n = 0 (Zr24Hf8O64)", "r²SCAN+rVV10": 19.1, "r²SCAN": 19.5, "PBEsol": 20.0, "LDA": 19.0, "HSE06": 18.7}, {"member": "n = 1 (Zr23Hf7Sc2O63)", "r²SCAN+rVV10": 18.8, "r²SCAN": 19.2, "PBEsol": 19.8, "LDA": 18.7, "HSE06": 18.5}, {"member": "n = 2 (Zr21Hf7Sc4O62)", "r²SCAN+rVV10": 18.4, "r²SCAN": 18.8, "PBEsol": 19.3, "LDA": 18.2, "HSE06": 18.1}], "agreement": {"margin": 0.2, "all methods": {"on_each_member's_sign": {"agree": 3, "disagree": 0}, "on_each_pair's_order": {"agree": 2, "disagree": 0, "too_close_to_tell": 1}}, "r²SCAN against r²SCAN+rVV10": {"on_each_member's_sign": {"agree": 3, "disagree": 0}, "on_each_pair's_order": {"agree": 3, "disagree": 0}, "mean_difference": 0.4, "mean_absolute_difference_as_percent_of_the_mean_size": 2.1, "mean_absolute_difference_in_changes_between_members_as_percent_of_their_mean_size": 0.0}, "PBEsol against r²SCAN+rVV10": {"on_each_member's_sign": {"agree": 3, "disagree": 0}, "on_each_pair's_order": {"agree": 2, "disagree": 0, "too_close_to_tell": 1}, "mean_difference": 0.933, "mean_absolute_difference_as_percent_of_the_mean_size": 5.0, "mean_absolute_difference_in_changes_between_members_as_percent_of_their_mean_size": 14.3}, "LDA against r²SCAN+rVV10": {"on_each_member's_sign": {"agree": 3, "disagree": 0}, "on_each_pair's_order": {"agree": 3, "disagree": 0}, "mean_difference": -0.133, "mean_absolute_difference_as_percent_of_the_mean_size": 0.7, "mean_absolute_difference_in_changes_between_members_as_percent_of_their_mean_size": 14.3}, "HSE06 against r²SCAN+rVV10": {"on_each_member's_sign": {"agree": 3, "disagree": 0}, "on_each_pair's_order": {"agree": 2, "disagree": 0, "too_close_to_tell": 1}, "mean_difference": -0.333, "mean_absolute_difference_as_percent_of_the_mean_size": 1.8, "mean_absolute_difference_in_changes_between_members_as_percent_of_their_mean_size": 14.3}}}]}